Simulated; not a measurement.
{"formula": "BiCrSnO6", "space_group": "P4_2nm", "property": "dielectric response", "method": {"name": "r²SCAN+U (U = 1 eV on Cr) finite displacements for the vibrations and the Born charges, by forces and Berry phases, and HSE06 perturbation theory for the electronic permittivity, at 0 K, in its magnetic order", "program": "dft", "known_error": "In our tests of this method on magnetic insulators in which HSE06 gave a value, most of them with a U, the electronic permittivity was typically 5% from the measured one (12 crystals, whose mean errors reached 10%), and the static one typically 7% (15, many measured at room temperature, whose mean errors reached 21%)."}, "notes": ["Perturbation theory here doesn't take r²SCAN with spin, so the electronic permittivity is HSE06's, on the same structure.", "r²SCAN can greatly overstate the polar distortion of a salt of Pb or Bi, and the frequencies and the static permittivity may then be well off.", "The indices and the reflectance, at normal incidence, hold well below the gap and above the vibrations, and the polarisability is by Clausius and Mossotti's relation. A single permittivity is a mean over directions, and the single index and the reflectance follow from the mean electronic permittivity. The principal indices are listed lowest first, and the birefringence is their spread.", "Tensors have x along a and y in the plane of a and b, and a Born tensor is that of the atom at its site's listed position, with a row for each direction of the field. An element's sites are numbered in the structure's order.", "The listed frequencies are harmonic, at Γ and transverse, with each degenerate set given once. Stability away from Γ wasn't calculated.", "The static permittivity is for a cell that keeps its shape, so it leaves out any part from a piezoelectric strain.", "The values leave out spin–orbit coupling.", "The remaining notes are on the crystal's structure and ground state.", "In our tests on oxides, the gap in r²SCAN with a U missed measured ones by 0.5 eV on average, and was about as often too wide as too narrow.", "r²SCAN+U can choose the wrong magnetic order, or give one to a crystal that really has none."], "caution": "Some of these results are doubtful; see the notes after them.", "structure": {"cell": {"a": 4.735, "c": 9.557}, "sites": [["Bi", "2a", 0, 0, 0], ["Cr", "2a", 0, 0, 0.3334], ["Sn", "2a", 0, 0, 0.6674], ["O", "4c", 0.1861, 0.1861, 0.4964], ["O", "4c", 0.1921, 0.1921, 0.1744], ["O", "4c", 0.2016, 0.2016, 0.8306]], "relaxed_in": "r²SCAN+U (U = 1 eV on Cr)", "starting_structure": "a calculated one from the Alexandria database"}, "values": {"static_permittivity": 12.2, "electronic_permittivity": 5.02, "ionic_permittivity": 7.2, "refractive_index": 2.24, "principal_refractive_indices": [2.184, 2.184, 2.353], "birefringence": 0.169, "reflectance_below_the_gap": 0.147, "electronic_polarisability_Å3_per_formula_unit": 14.7, "static_permittivity_tensor": [[12.8, 0, 0], [0, 12.8, 0], [0, 0, 11.0]], "electronic_permittivity_tensor": [[4.77, 0, 0], [0, 4.77, 0], [0, 0, 5.53]], "born_charges_e": [{"site": "Bi", "mean": 5.02, "tensor": [[4.9, -0.63, 0], [-0.63, 4.9, 0], [0, 0, 5.26]]}, {"site": "Cr", "mean": 3.24, "tensor": [[3.09, -0.78, 0], [-0.78, 3.09, 0], [0, 0, 3.53]]}, {"site": "Sn", "mean": 4.44, "tensor": [[4.33, -0.61, 0], [-0.61, 4.33, 0], [0, 0, 4.68]]}, {"site": "O1", "mean": -2.19, "tensor": [[-2.11, -0.89, -0.06], [-0.89, -2.11, -0.06], [-0.33, -0.33, -2.35]]}, {"site": "O2", "mean": -2.04, "tensor": [[-1.96, -0.75, 0.14], [-0.75, -1.96, 0.14], [0.15, 0.15, -2.22]]}, {"site": "O3", "mean": -2.12, "tensor": [[-2.09, -0.88, 0.06], [-0.88, -2.09, 0.06], [-0.03, -0.03, -2.17]]}], "infrared_active_frequencies_cm-1": [84, 145, 178, 214, 239, 247, 253, 293, 317, 328, 461, 479, 483, 514, 527, 538, 556, 558, 595, 622, 682, 702], "permittivity_that_each_adds": [0.04, 0.04, 0.3, 1.76, 0.04, 0.02, 0.65, 0.07, 0.94, 0.15, 1.55, 0.01, 0.01, 0.58, 0.0, 0.1, 0.0, 0.22, 0.71, 0.0, 0.0, 0.0], "other_optical_frequencies_cm-1": [102, 143, 194, 209, 222, 295, 307, 311, 347, 519, 577, 614, 634, 660, 725], "highest_polar_longitudinal_frequency_cm-1": 712}, "ground_state": {"method": "r²SCAN+U", "program": "dft", "energy_above_hull_meV_per_atom": 82, "magnetic_order": "antiferromagnetic"}, "notes_on_the_results": {"notes": ["Of the 7.20 that the ions add to the mean permittivity, 1.76 comes from the vibration at 214 cm⁻¹ (kinetic energy 60% O, 27% Sn and 11% Cr), 1.55 from that at 461 cm⁻¹ (71% O and 22% Cr) and 0.94 from that at 317 cm⁻¹ (69% Cr and 17% O). The lowest vibration that adds 0.1 or more is at 178 cm⁻¹ (43% Bi, 30% Sn and 25% O), and adds 0.30. The polar vibrations' mean frequency, weighted by what each adds and taken over inverse squares, is 292 cm⁻¹. That leaves out those under 178 cm⁻¹, which together add only 0.08.", "The lowest optical vibration's kinetic energy is 69% Bi and 25% Sn, and the highest one's 99% O.", "Where the gap without exact exchange is narrow or closed, as it is here, HSE06's electronic permittivity can be far off.", "A comparison in PBEsol, with a U of 2.8 eV on Cr, on the crystal relaxed again, gave no result. In PBEsol+U the least direct gap is only 0.25 eV, under our limit of 0.3 eV, below which the response to a field may not be converged. That relaxation, and any run in PBEsol with phonons or Berry phases, count in this record's times, but not in its values.", "The remaining notes are on the crystal's structure and ground state.", "The ground state's band edges weren't searched for again with spin–orbit coupling, so its gap with that may be too wide."]}, "run_times": {"this_property": ["r²SCAN+U finite-difference Γ-point phonons with their ground state (36 atoms, 100 k-points, spin-polarised): 26 min on 16 vCPUs (Intel Xeon).", "r²SCAN+U single point with Berry-phase polarisation, 22 runs (36 atoms, 6×6×6 k-mesh, spin-polarised): 45 s to 7.5 min each on 16 vCPUs, summing to 88 min.", "HSE06 single point (36 atoms, 32 k-points, spin-polarised): 2.9 min on 16 vCPUs (Intel Xeon).", "HSE06 DFPT permittivity and Born charges with their ground state (36 atoms, 32 k-points, further k-points of its own for the field's response, spin-polarised): 10 min on 32 vCPUs (AMD EPYC).", "PBEsol+U single point, 2 runs (36 atoms, 32 k-points, spin-polarised): 25 to 29 s each on 4 vCPUs (AMD EPYC).", "PBEsol+U single point, 2 runs (36 atoms, spin-polarised): 32 s (128 k-points) and 32 s (100 k-points) on 16 vCPUs (AMD EPYC).", "PBEsol+U search for the lowest filling of the orbitals (36 atoms, 9 k-points, spin-polarised, light settings): 18 s on 4 vCPUs (AMD EPYC).", "PBEsol+U relaxation (36 atoms, 75 k-points, spin-polarised, 5 steps): 27 s on 16 vCPUs (AMD EPYC).", "PBEsol+U single point with band energies, 2 runs (36 atoms, 100 k-points, spin-polarised): 29 s (bands at 3 k-points) and 50 s (bands at 34 k-points) on 16 vCPUs (AMD EPYC).", "Together these used 37 vCPU-hours."]}}